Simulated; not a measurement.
{"formula": "NiGa", "space_group": "Pm-3m", "property": "relaxed structure and ground state", "method": {"name": "vdW-DF3-opt2", "program": "VASP 6.6.1", "in_general": "The crystal is relaxed with density functional theory in VASP, a plane-wave PAW code, using vdW-DF3-opt2, a nonlocal van der Waals functional, with spin. DFT starts from a learned potential's guess (PET-MAD or PET-OMat) where that lies near the starting structure, and from the starting structure too where the guess goes far. A few collinear magnetic orders are tried wherever a moment survives, and the relaxation keeps the starting symmetry unless such an order lowers it. All this is at 0 K, for perfectly ordered crystals, without zero-point energy, spin–orbit coupling or a Hubbard U. VASP gives the energies, forces and stresses, and our own optimiser moves the atoms and the cell, with the stress corrected for the finite cutoff."}, "values": {"volume_Å3_per_atom": 12.18, "density_g_per_cm3": 8.75, "formation_energy_eV_per_atom": -0.347, "band_gap_eV": 0.0, "magnetic_order": "none"}, "structure": {"cell": {"a": 2.899}, "sites": [["Ni", "1a", 0, 0, 0], ["Ga", "1b", 0.5, 0.5, 0.5]], "relaxed_in": "vdW-DF3-opt2", "starting_structure": "a measured one from the Crystallography Open Database", "before_relaxation": {"space_group": "Pm-3m", "cell": {"a": 2.886}, "sites": [["Ni", "1a", 0, 0, 0], ["Ga", "1b", 0.5, 0.5, 0.5]]}}, "measured": ["Measured at an unlisted temperature: a = 2.886 Å (Guérin and Guivarc’h, Journal of Applied Physics 66, 2122, 1989; COD 1523760). The relaxed volume is 1.4% larger."], "notes_on_the_results": {"notes": ["Relaxed NiGa: space group Pm-3m, 2 atoms in the primitive cell, 12.18 Å³ per atom, 8.75 g/cm³", "Neighbours: Ni has 8 Ga at 2.51 Å and 6 Ni at 2.90 Å. Ga has 8 Ni at 2.51 Å and 6 Ga at 2.90 Å.", "Formation energy: −0.347 eV per atom, from ferromagnetic fcc Ni (space group Fm-3m) and α-Ga (space group Cmce).", "Magnetism: no moments. No lower state came from starting with parallel spins.", "Band gap (vdW-DF3-opt2): none, so it is a metal. The density of states at the Fermi level, averaged over about 0.1 eV, is 0.42 per eV per atom."]}, "run_times": {"this_calculation": ["VASP, vdW-DF3-opt2 single point, 4 runs (2 atoms, light settings): from 12 s (1,458 k-points) to 18 s (1,458 k-points, spin-polarised) on 16 vCPUs (AMD EPYC), summing to 59 s.", "The learned potential PET-OMat, finite-difference Hessian to precondition DFT's relaxation, 2 runs (2 atoms): 12 to 13 s each on 4 vCPUs (AMD EPYC).", "VASP, vdW-DF3-opt2 relaxation, 2 runs (2 atoms, 3 steps): 37 s (2,048 k-points) and 62 s (4,394 k-points) on 16 vCPUs (AMD EPYC).", "VASP, vdW-DF3-opt2 single point with band energies (2 atoms, 2,048 k-points, bands at 176 k-points): 28 s on 16 vCPUs (AMD EPYC).", "Together these used 51 vCPU-minutes."]}}